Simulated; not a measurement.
{"formula": "ZrCo2Zn", "space_group": "Fm-3m", "property": "magnetic ground state among collinear orders", "method": {"name": "r²SCAN", "program": "dft", "known_error": "On metals of V to Ni other than oxides and halides in our tests, it told rightly whether a magnet has a net moment or is an antiferromagnet in 82 of 96, made strong magnets' net moments 14% too large on average, and gave moments to 13 of 22 that have no magnetic order. Its competing phases and elements may have used any of our builds. Put on one zero, their energies agreed within 0.13 meV per atom in nine of ten, but about one magnetic run in fifty ended in another state."}, "notes": ["The moments are spins alone, and a site's is that within a sphere whose radius is about 0.4 of its atom's shortest bond.", "r²SCAN puts the magnetic metals Cr, Fe and Co too low in energy beside many of their compounds, so one that has been made can seem unstable, most of all where that element is among its competing phases.", "Plain r²SCAN's moments in the antiferromagnetic metals that we tested were about right where the measured ones are large, but 1 to 2 μB too high where those are about 2 μB or less. Plain r²SCAN also gives moments, small or large, to many metals that have no magnetic order."], "caution": "Some of these results are doubtful; see the notes after them.", "values": {"magnetic_order": "antiferromagnetic", "kind_of_order_is_decided_in_this_method": true, "net_moment_μB_per_formula_unit": 0.0, "site_moments_μB": {"Co": [1.3, -1.3]}, "list_of_orders": [{"order": "the ground state's order (spins opposed in 1/3 of the Co–Co pairs at 2.99 Å)", "energy_meV_per_magnetic_atom": -82}, {"order": "spins opposed in all of the Co–Co pairs at 2.99 Å (0.8 μB on Co)", "energy_meV_per_magnetic_atom": -6.9}, {"order": "spins opposed in half of the Co–Co pairs at 2.99 Å (0.7 μB on Co)", "energy_meV_per_magnetic_atom": -6.5}, {"order": "spins opposed in 2/3 of the Co–Co pairs at 2.99 Å (0.5 μB on Co)", "energy_meV_per_magnetic_atom": -3.6}, {"order": "no moments", "energy_meV_per_magnetic_atom": 0}]}, "structure": {"cell": {"a": 6.062}, "sites": [["Zr", "4a", 0, 0, 0], ["Co", "8c", 0.25, 0.25, 0.25], ["Zn", "4b", 0.5, 0.5, 0.5]], "relaxed_in": "r²SCAN", "starting_structure": "a calculated one from the Materials Project"}, "ground_state": {"method": "r²SCAN", "program": "dft", "energy_above_hull_meV_per_atom": 34}, "notes_on_the_results": {"notes": ["By their coarse meshes of k-points, the list's energies can be several meV off.", "Spins are opposed in 1/3 of the Co–Co pairs at 3.03 Å and in 2/3 at 4.29 Å. The spins form alternating (100) layers, 3.0 Å apart.", "This is the lowest state found from eight collinear starts. The list's distances and energies, per Co, are from rougher runs with fewer k-points, on the structure relaxed from parallel spins. With the two compared states relaxed and with the full k-points, this state lies 106 meV per Co below the state without moments. The list leaves out further states, from −3.1 up.", "In its magnetic order, a distortion strains the crystal by up to 2.2%, which is averaged out in the structure that is given."]}}